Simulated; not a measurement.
{"formula": "SrPd3P2", "space_group": "C2/m", "property": "Bader charges", "method": {"name": "r²SCAN, with Bader's analysis of the density", "program": "our DFT code", "known_error": "In our tests on over 100 crystals, our DFT code's and VASP's mean charges of an element differed by 0.01 e in the median, and by about 0.3 e at most, in perchlorates, where our DFT code's match a calculation with all the electrons."}, "notes": ["Sites are numbered by element in the order of the structure's list, and are given only where an element's atoms differ by 0.05 e or more.", "A Bader charge is not an oxidation state: in a salt it's usually smaller, and in an alloy it also counts how the atoms share the space.", "Our own script averages the atoms' charges, and gives any maximum of the density on a bond between two like atoms of a non-metal or metalloid to those atoms.", "Electrons between the atoms, as in an electride, count as an atom's unless the density has a maximum there."], "structure": {"cell": {"a": 15.225, "b": 4.061, "c": 7.418, "beta": 114.21}, "sites": [["Sr", "4i", 0.1578, 0, 0.069], ["Pd", "4i", 0.0454, 0, 0.3517], ["Pd", "4i", 0.3163, 0, 0.5772], ["Pd", "4i", 0.405, 0, 0.3143], ["P", "4i", 0.182, 0, 0.6679], ["P", "4i", 0.4831, 0, 0.8407]], "relaxed_in": "r²SCAN", "starting_structure": "a calculated one from the Alexandria database"}, "values": {"mean_charges_e": {"Sr": 1.4, "Pd": -0.18, "P": -0.44}, "charges_of_unlike_sites_e": {"Pd1": -0.14, "Pd2": -0.15, "Pd3": -0.24, "P1": -0.48, "P2": -0.39}, "mean_basin_volumes_Å3": {"Sr": 17.5, "Pd": 17.2, "P": 17.7}}, "ground_state": {"method": "r²SCAN", "program": "our DFT code", "energy_above_hull_meV_per_atom": 32, "magnetic_order": "none"}, "run_times": {"this_property": ["Our DFT code, r²SCAN single point with Bader charges (12 atoms, 432 k-points): 14 s on 16 vCPUs (AMD EPYC)."]}}